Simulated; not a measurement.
{"material": "an amorphous solid of 30.0% Si, 70.0% Te by atoms", "nominal_atomic_percent": {"Si": 30.0, "Te": 70.0}, "how_its_cells_were_made": "A learned potential (a NEP) cooled 6 melts of about 100 atoms (starting temperature 1200 K) at 0.7 K/ps, under 0.3 GPa, and another, PET-MAD, annealed them. VASP, in r²SCAN+rVV10 without spin, then relaxed each glass's atoms and volume at 0 K. The melts were cooled under a load, which was chosen to bring six trial glasses near their measured densities. So fast a quench leaves more disorder than a real glass has, and the composition may really crystallise or unmix.", "cell": "Number 3 of 6. One cell's values scatter about the glass's.", "atoms_in_the_cell": {"Si": 30, "Te": 70}, "structure": {"method": "A learned potential's quench, last relaxed in r²SCAN+rVV10 by our DFT code.", "cubic_cell_side_angstrom": 15.219, "positions_angstrom": {"Si": [[12.87, 4.9, 9.08], [13.41, 2.09, 2.67], [5.79, 1.0, 9.3], [0.3, 0.01, 3.61], [11.97, 2.8, 8.6], [1.28, 7.8, 14.46], [6.74, 10.33, 11.1], [5.52, 13.27, 13.8], [0.65, 9.98, 11.67], [8.87, 10.35, 4.86], [10.41, 11.17, 11.65], [1.95, 8.32, 4.71], [13.89, 11.2, 11.91], [9.14, 1.14, 6.66], [5.9, 0.25, 13.08], [6.8, 5.43, 2.26], [2.01, 14.89, 9.54], [10.65, 4.62, 2.1], [3.39, 5.5, 6.56], [12.13, 13.7, 14.26], [0.17, 11.28, 5.57], [0.64, 1.61, 9.04], [9.14, 13.22, 6.06], [0.61, 12.95, 9.3], [9.82, 4.83, 10.84], [5.64, 3.28, 0.15], [12.18, 1.25, 0.82], [4.01, 1.46, 12.4], [4.79, 7.24, 9.66], [7.02, 11.23, 1.37]], "Te": [[0.79, 3.27, 10.86], [14.44, 4.81, 14.44], [6.64, 5.68, 8.84], [10.29, 2.34, 10.39], [8.69, 11.3, 9.83], [0.99, 2.38, 6.57], [15.14, 8.84, 6.13], [0.42, 13.24, 2.05], [2.68, 6.92, 1.08], [5.93, 7.76, 2.97], [7.12, 5.36, 14.98], [2.1, 9.35, 2.4], [13.62, 0.53, 14.05], [10.87, 2.94, 6.31], [13.88, 11.78, 3.56], [7.35, 0.0, 11.02], [9.93, 9.67, 13.62], [9.7, 14.46, 8.2], [12.9, 4.49, 3.22], [10.63, 13.64, 12.21], [14.26, 12.75, 7.3], [1.84, 6.26, 12.41], [8.93, 7.85, 5.19], [4.19, 14.47, 8.3], [3.98, 9.31, 5.87], [14.25, 13.55, 11.18], [3.73, 3.0, 6.49], [13.22, 0.44, 4.57], [11.1, 14.2, 1.28], [0.68, 2.12, 2.24], [11.61, 7.85, 5.54], [1.98, 15.0, 5.49], [7.79, 12.54, 14.56], [11.05, 5.8, 12.75], [7.02, 11.79, 5.87], [7.08, 2.36, 7.54], [3.83, 13.03, 0.46], [6.98, 1.16, 15.16], [8.63, 4.26, 3.64], [4.9, 3.76, 2.51], [13.14, 11.33, 14.36], [4.84, 11.83, 11.84], [1.87, 10.82, 9.62], [2.55, 11.76, 4.94], [10.41, 7.09, 1.43], [9.28, 11.02, 2.45], [7.39, 4.76, 11.4], [2.53, 6.51, 8.73], [13.5, 0.78, 8.59], [1.9, 5.81, 4.56], [8.83, 15.16, 4.46], [6.08, 9.07, 0.5], [12.48, 8.16, 2.85], [13.27, 4.24, 11.7], [4.3, 2.78, 10.29], [7.86, 8.34, 12.24], [2.26, 14.86, 12.1], [5.49, 12.76, 2.68], [2.0, 10.11, 13.8], [10.7, 6.22, 8.9], [3.38, 3.11, 14.21], [5.55, 6.62, 6.06], [5.51, 9.58, 9.0], [10.5, 3.01, 0.16], [15.03, 7.66, 11.07], [4.5, 7.34, 12.18], [14.58, 5.34, 7.38], [10.88, 11.37, 5.98], [13.99, 7.43, 14.82], [12.3, 10.1, 10.33]]}}, "density": {"method": "The volume that VASP's r²SCAN+rVV10 gave after the learned potential's quench.", "known_error": "It was about 4% under the measured density in 32 chalcogenide glasses and films.", "g_per_cm3": 4.6}, "thermal_conductivity": {"method": "Calculated by the harmonic theory of Allen and Feldman, in r²SCAN+rVV10 without spin, by our plane-wave PAW DFT code. That relaxed the cell's atoms again at its volume, to 0.003 eV/Å, and found its force constants by perturbation theory, at 300 eV and Γ. They were interpolated to 4×4×4 wavevectors. The long-ranged forces of the Born charges are left out in this cell, where the filled and empty levels at that k-point, which may be a defect's, lie within 0.5 eV, and the levels there are smeared by 0.05 eV. A mode's diffusivity sums its couplings to the others by the heat flux, and we gave that sum's delta function a Gaussian's standard deviation of 0.32 meV, which is four spacings of the lower half of the modes. The modes have Bose–Einstein statistics, and the structure is frozen at every temperature. Anharmonicity, the long free paths of sound waves, any electrons' heat and a film's interfaces are left out.", "known_error": "It usually reads low, and it failed its check on changes. For about 35 chalcogenide glasses and films at room temperature, it gave a median of about 0.75 of the measured value, and 0.6 to 1.15 for eight in ten. Most bulk selenides read about 0.7, as did Ge₂Sb₂Te₅, the best-measured film, while one laboratory's films and two Te-rich glasses mostly read high. It followed the changes among bulk Ge–Ga–Se glasses, but among like tellurides it did worse than assuming none. Other temperatures are unchecked, and many such glasses soften or crystallise below 600 K.", "at_300_k_w_per_m_k": 0.12, "along_x_y_and_z_at_300_k_w_per_m_k": [0.118, 0.129, 0.115], "by_temperature_w_per_m_k": {"100 K": 0.109, "150 K": 0.115, "200 K": 0.118, "250 K": 0.119, "300 K": 0.12, "400 K": 0.122, "500 K": 0.122, "600 K": 0.122}}, "run_times": ["r²SCAN+rVV10 relaxation, perturbation theory and Allen–Feldman sums in our DFT code (100 atoms): 2,181 s on 16 vCPUs (AMD EPYC)."]}